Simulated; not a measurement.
{"series": "Ti(C2H4)(CH3)Cl2* → Ti(CH3)Cl2* + C2H4*, on the clean faces of conductors", "what_changes": "the face", "about": "These values are gathered from the members' own records, and the series may have further members that aren't given here. A pair of members is compared in the methods that have both. The methods disagree on it if two put it in opposite orders, each by more than any stated margin, and it's otherwise too close to tell if one is within that margin. Signs are counted likewise. A percentage is null where the mean size is within the margin. Agreement between methods doesn't show that they're right.", "quantities": [{"quantity": "the reaction's energy, in eV", "methods_and_checks": ["Plane-wave PAW DFT. rev-vdW-DF2 made the structures and vibrations, from starts that learned potentials proposed, and r²SCAN+rVV10, optB88-vdW and RPBE are single points on those structures. optB88-vdW is close kin to rev-vdW-DF2, so their agreement shows little, and RPBE has no dispersion, so it binds large fragments too weakly. A star marks what is adsorbed. Each fragment is alone in its cell on a clean face, where a film that grows is crowded and rough. Energies are electronic, with no zero-point energy unless they say so. Against 9 binding energies of H, O and small molecules on Ru, Rh and Ir, derived from measurements, the mean absolute error was 0.33 eV (29% of the mean size) in rev-vdW-DF2, 0.49 (43%) in r²SCAN+rVV10, 0.33 (29%) in optB88-vdW and 0.29 (25%) in RPBE. In rev-vdW-DF2, all of them were too strong. RPBE's error is mostly that of NH₃ and two alkanes, which it binds too weakly or not at all. In rev-vdW-DF2, 7 differences between them of over 0.2 eV (0.61 on average) were 25% off, and 100% had the right sign. So rev-vdW-DF2 missed our pass mark (0.2 eV and 25%, with differences under 50% off and 85% right in sign). Trends between faces are barely tested. No measured case had a halogen, a precursor or a large ligand, or was on Mo or a compound. In all 26 whole reactions that were checked against tabulated enthalpies (of metal halides, carbonyls and RuO₄), all four methods put the way from the gaseous precursor to the film too far uphill, by a mean 1.6 to 1.9 eV a molecule (47% to 57% of the mean size). Their spread doesn't show this error, and how it's shared among the steps is unknown."], "members": [{"member": "Al₃Ti(110)", "note": "Ti(CH3)Cl2* has a moment in r²SCAN+rVV10 that differs from rev-vdW-DF2's by over 2 μB, so that energy may include the slab's own magnetism.", "rev-vdW-DF2": 0.47, "r²SCAN+rVV10": 0.43, "optB88-vdW": 0.46, "RPBE": 0.39}, {"member": "γ-TiAl(110)", "note": "Ti(CH3)Cl2* has a moment, but r²SCAN+rVV10 would make the whole slab a magnet. So that method ran without spin, and its energy includes rev-vdW-DF2's change with spin, of -0.01 eV. Ti(CH3)Cl2* has a moment in RPBE that differs from rev-vdW-DF2's by over 2 μB, so that energy may include the slab's own magnetism.", "rev-vdW-DF2": 0.5, "r²SCAN+rVV10": 0.51, "optB88-vdW": 0.59, "RPBE": 0.57}], "agreement": {"margin": 0.05, "all methods but RPBE": {"on_each_member's_sign": {"agree": 2, "disagree": 0}, "on_each_pair's_order": {"agree": 0, "disagree": 0, "too_close_to_tell": 1}}, "all methods": {"on_each_member's_sign": {"agree": 2, "disagree": 0}, "on_each_pair's_order": {"agree": 0, "disagree": 0, "too_close_to_tell": 1}}, "r²SCAN+rVV10 against rev-vdW-DF2": {"on_each_member's_sign": {"agree": 2, "disagree": 0}, "on_each_pair's_order": {"agree": 0, "disagree": 0, "too_close_to_tell": 1}, "mean_difference": -0.015, "mean_absolute_difference_as_percent_of_the_mean_size": 5.2, "mean_absolute_difference_in_changes_between_members_as_percent_of_their_mean_size": null}, "optB88-vdW against rev-vdW-DF2": {"on_each_member's_sign": {"agree": 2, "disagree": 0}, "on_each_pair's_order": {"agree": 0, "disagree": 0, "too_close_to_tell": 1}, "mean_difference": 0.04, "mean_absolute_difference_as_percent_of_the_mean_size": 10.3, "mean_absolute_difference_in_changes_between_members_as_percent_of_their_mean_size": null}, "RPBE against rev-vdW-DF2": {"on_each_member's_sign": {"agree": 2, "disagree": 0}, "on_each_pair's_order": {"agree": 0, "disagree": 0, "too_close_to_tell": 1}, "mean_difference": -0.005, "mean_absolute_difference_as_percent_of_the_mean_size": 15.5, "mean_absolute_difference_in_changes_between_members_as_percent_of_their_mean_size": null}}}, {"quantity": "the barrier, as the rise from the reactants to the highest of them, the top and the products, in eV", "methods_and_checks": ["Plane-wave PAW DFT. rev-vdW-DF2 made the structures and vibrations, from starts that learned potentials proposed, and r²SCAN+rVV10, optB88-vdW and RPBE are single points on those structures. optB88-vdW is close kin to rev-vdW-DF2, so their agreement shows little, and RPBE has no dispersion, so it binds large fragments too weakly. A star marks what is adsorbed. Each fragment is alone in its cell on a clean face, where a film that grows is crowded and rough. Energies are electronic, with no zero-point energy unless they say so. Against 15 barriers of small molecules on Ru, Rh, Ir and NiAl, derived from measurements (three are those of functionals that match molecular beams, one of them RPBE), the mean absolute error was 0.41 eV (46% of the mean size) in rev-vdW-DF2, 0.50 (55%) in r²SCAN+rVV10, 0.35 (39%) in optB88-vdW and 0.16 (18%) in RPBE. On average rev-vdW-DF2 put the 7 from the gas 0.56 eV (77%) too low, the 5 splittings on the surface 0.29 eV (31%) too low and the 3 recombinations 0.28 eV (22%) too high. In rev-vdW-DF2, 29 differences between them of over 0.2 eV (0.87 on average) were 58% off, and 86% had the right sign. So rev-vdW-DF2 missed our pass mark (0.2 eV and 25%, with differences under 50% off and 85% right in sign). RPBE met it. Trends between faces are barely tested. No measured case had a halogen, a precursor or a large ligand, or was on Mo or a silicide. In all 26 whole reactions that were checked against tabulated enthalpies (of metal halides, carbonyls and RuO₄), all four methods put the way from the gaseous precursor to the film too far uphill, by a mean 1.6 to 1.9 eV a molecule (47% to 57% of the mean size). Their spread doesn't show this error, and how it's shared among the steps is unknown."], "members": [{"member": "Al₃Ti(110)", "note": "Ti(CH3)Cl2* has a moment in r²SCAN+rVV10 that differs from rev-vdW-DF2's by over 2 μB, so that energy may include the slab's own magnetism.", "rev-vdW-DF2": 0.56, "r²SCAN+rVV10": 0.65, "optB88-vdW": 0.54, "RPBE": 0.48}, {"member": "γ-TiAl(110)", "note": "Ti(CH3)Cl2* has a moment, but r²SCAN+rVV10 would make the whole slab a magnet. So that method ran without spin, and its energy includes rev-vdW-DF2's change with spin, of -0.01 eV. Ti(CH3)Cl2* has a moment in RPBE that differs from rev-vdW-DF2's by over 2 μB, so that energy may include the slab's own magnetism.", "rev-vdW-DF2": 0.62, "r²SCAN+rVV10": 0.72, "optB88-vdW": 0.61, "RPBE": 0.59}], "agreement": {"margin": 0.05, "all methods but RPBE": {"on_each_member's_sign": {"agree": 2, "disagree": 0}, "on_each_pair's_order": {"agree": 1, "disagree": 0}}, "all methods": {"on_each_member's_sign": {"agree": 2, "disagree": 0}, "on_each_pair's_order": {"agree": 1, "disagree": 0}}, "r²SCAN+rVV10 against rev-vdW-DF2": {"on_each_member's_sign": {"agree": 2, "disagree": 0}, "on_each_pair's_order": {"agree": 1, "disagree": 0}, "mean_difference": 0.095, "mean_absolute_difference_as_percent_of_the_mean_size": 16.1, "mean_absolute_difference_in_changes_between_members_as_percent_of_their_mean_size": 16.7}, "optB88-vdW against rev-vdW-DF2": {"on_each_member's_sign": {"agree": 2, "disagree": 0}, "on_each_pair's_order": {"agree": 1, "disagree": 0}, "mean_difference": -0.015, "mean_absolute_difference_as_percent_of_the_mean_size": 2.5, "mean_absolute_difference_in_changes_between_members_as_percent_of_their_mean_size": 16.7}, "RPBE against rev-vdW-DF2": {"on_each_member's_sign": {"agree": 2, "disagree": 0}, "on_each_pair's_order": {"agree": 1, "disagree": 0}, "mean_difference": -0.055, "mean_absolute_difference_as_percent_of_the_mean_size": 9.3, "mean_absolute_difference_in_changes_between_members_as_percent_of_their_mean_size": 83.3}}}]}